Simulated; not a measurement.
{"series": "recombinative desorption, as the strain changes (reaction: H* + H* → H₂(g); crystal: Si; face: (001)-2×1; cover of the other sites: none; at neighbouring atoms of two dimers in one row (Si–H and Si–H))", "what_changes": "the strain", "about": "These values are gathered from the members' own records, and the series may have further members that aren't given here. A pair of members is compared in the methods that have both. The methods disagree on it if two put it in opposite orders, each by more than any stated margin, and it's otherwise too close to tell if one is within that margin. Signs are counted likewise. A percentage is null where the mean size is within the margin. Agreement between methods doesn't show that they're right.", "quantities": [{"quantity": "the barrier from the lowest earlier minimum on the surface to the saddle, in eV", "methods_and_checks": ["Plane-wave PAW DFT on slabs in the DFT code, with no zero-point terms. A learned potential proposed the structures, r²SCAN+rVV10 converged them, and any other method is a single point on those. This sort of step missed our check against measurements. Against 6 measured barriers to the desorption of H₂ from Si, Ge and diamond, and of HCl and HBr from Ge, with zero-point terms added and the lowest of our mechanisms for each, r²SCAN+rVV10 was off by 0.33 eV on average (15% of their mean size), and too high in 4. On the same structures the error was 0.34 eV (15%) in HSE06-D3(BJ), 0.43 eV (19%) in rev-vdW-DF2, 0.49 eV (21%) in RPBE. Of 8 differences over 0.3 eV between those cases, r²SCAN+rVV10 had the right sign in 8, and was off by 0.63 eV (39%) on average. Most of the references rest on desorption peaks with an assumed prefactor, and are uncertain by about 15%. The largest misses, on diamond, are each for one mechanism. RPBE has no dispersion term, so can put a state that dispersion binds, as it does a large adsorbed molecule, far too high. The methods' agreement is therefore also counted without it."], "members": [{"member": "strained by −3.0% in its plane", "note": "Its own record lists a doubt.", "r²SCAN+rVV10": 2.04, "HSE06-D3(BJ)": 1.96, "rev-vdW-DF2": 1.63, "RPBE": 1.66}, {"member": "strained by −1.5% in its plane", "note": "Its own record lists a doubt.", "r²SCAN+rVV10": 2.13, "HSE06-D3(BJ)": 2.05, "rev-vdW-DF2": 1.72, "RPBE": 1.76}, {"member": "none", "note": "Its own record lists a doubt. In one of its states a bare dimer is flat, and the methods disagree on what that costs.", "r²SCAN+rVV10": 2.26, "HSE06-D3(BJ)": 2.23, "rev-vdW-DF2": 2.01, "RPBE": 2.06}, {"member": "strained by +1.5% in its plane", "note": "Its own record lists a doubt. In one of its states a bare dimer is flat, and the methods disagree on what that costs.", "r²SCAN+rVV10": 2.26, "HSE06-D3(BJ)": 2.24, "rev-vdW-DF2": 2.01, "RPBE": 2.06}, {"member": "strained by +3.0% in its plane", "note": "Its own record lists a doubt. In one of its states a bare dimer is flat, and the methods disagree on what that costs.", "r²SCAN+rVV10": 2.27, "HSE06-D3(BJ)": 2.23, "rev-vdW-DF2": 1.98, "RPBE": 2.01}], "agreement": {"margin": 0.03, "all methods but RPBE": {"on_each_member's_sign": {"agree": 5, "disagree": 0}, "on_each_pair's_order": {"agree": 7, "disagree": 0, "too_close_to_tell": 3}}, "all methods": {"on_each_member's_sign": {"agree": 5, "disagree": 0}, "on_each_pair's_order": {"agree": 7, "disagree": 0, "too_close_to_tell": 3}}, "HSE06-D3(BJ) against r²SCAN+rVV10": {"on_each_member's_sign": {"agree": 5, "disagree": 0}, "on_each_pair's_order": {"agree": 7, "disagree": 0, "too_close_to_tell": 3}, "mean_difference": -0.05, "mean_absolute_difference_as_percent_of_the_mean_size": 2.3, "mean_absolute_difference_in_changes_between_members_as_percent_of_their_mean_size": 28.8}, "rev-vdW-DF2 against r²SCAN+rVV10": {"on_each_member's_sign": {"agree": 5, "disagree": 0}, "on_each_pair's_order": {"agree": 7, "disagree": 0, "too_close_to_tell": 3}, "mean_difference": -0.322, "mean_absolute_difference_as_percent_of_the_mean_size": 14.7, "mean_absolute_difference_in_changes_between_members_as_percent_of_their_mean_size": 81.4}, "RPBE against r²SCAN+rVV10": {"on_each_member's_sign": {"agree": 5, "disagree": 0}, "on_each_pair's_order": {"agree": 7, "disagree": 0, "too_close_to_tell": 3}, "mean_difference": -0.282, "mean_absolute_difference_as_percent_of_the_mean_size": 12.9, "mean_absolute_difference_in_changes_between_members_as_percent_of_their_mean_size": 89.8}}}, {"quantity": "the largest rise on the whole way from the reactants to the products, any desorption included, in eV", "methods_and_checks": ["Plane-wave PAW DFT on slabs in the DFT code, with no zero-point terms. A learned potential proposed the structures, r²SCAN+rVV10 converged them, and any other method is a single point on those. This sort of step missed our check against measurements. Against 6 measured barriers to the desorption of H₂ from Si, Ge and diamond, and of HCl and HBr from Ge, with zero-point terms added and the lowest of our mechanisms for each, r²SCAN+rVV10 was off by 0.33 eV on average (15% of their mean size), and too high in 4. On the same structures the error was 0.34 eV (15%) in HSE06-D3(BJ), 0.43 eV (19%) in rev-vdW-DF2, 0.49 eV (21%) in RPBE. Of 8 differences over 0.3 eV between those cases, r²SCAN+rVV10 had the right sign in 8, and was off by 0.63 eV (39%) on average. Most of the references rest on desorption peaks with an assumed prefactor, and are uncertain by about 15%. The largest misses, on diamond, are each for one mechanism. RPBE has no dispersion term, so can put a state that dispersion binds, as it does a large adsorbed molecule, far too high. The methods' agreement is therefore also counted without it."], "members": [{"member": "strained by −3.0% in its plane", "note": "Its own record lists a doubt.", "r²SCAN+rVV10": 2.04, "HSE06-D3(BJ)": 1.96, "rev-vdW-DF2": 1.63, "RPBE": 1.66}, {"member": "strained by −1.5% in its plane", "note": "Its own record lists a doubt.", "r²SCAN+rVV10": 2.13, "HSE06-D3(BJ)": 2.05, "rev-vdW-DF2": 1.72, "RPBE": 1.76}, {"member": "none", "note": "Its own record lists a doubt. In one of its states a bare dimer is flat, and the methods disagree on what that costs.", "r²SCAN+rVV10": 2.26, "HSE06-D3(BJ)": 2.23, "rev-vdW-DF2": 2.01, "RPBE": 2.06}, {"member": "strained by +1.5% in its plane", "note": "Its own record lists a doubt. In one of its states a bare dimer is flat, and the methods disagree on what that costs.", "r²SCAN+rVV10": 2.26, "HSE06-D3(BJ)": 2.24, "rev-vdW-DF2": 2.01, "RPBE": 2.06}, {"member": "strained by +3.0% in its plane", "note": "Its own record lists a doubt. In one of its states a bare dimer is flat, and the methods disagree on what that costs.", "r²SCAN+rVV10": 2.27, "HSE06-D3(BJ)": 2.23, "rev-vdW-DF2": 1.98, "RPBE": 2.01}], "agreement": {"margin": 0.03, "all methods but RPBE": {"on_each_member's_sign": {"agree": 5, "disagree": 0}, "on_each_pair's_order": {"agree": 7, "disagree": 0, "too_close_to_tell": 3}}, "all methods": {"on_each_member's_sign": {"agree": 5, "disagree": 0}, "on_each_pair's_order": {"agree": 7, "disagree": 0, "too_close_to_tell": 3}}, "HSE06-D3(BJ) against r²SCAN+rVV10": {"on_each_member's_sign": {"agree": 5, "disagree": 0}, "on_each_pair's_order": {"agree": 7, "disagree": 0, "too_close_to_tell": 3}, "mean_difference": -0.05, "mean_absolute_difference_as_percent_of_the_mean_size": 2.3, "mean_absolute_difference_in_changes_between_members_as_percent_of_their_mean_size": 28.8}, "rev-vdW-DF2 against r²SCAN+rVV10": {"on_each_member's_sign": {"agree": 5, "disagree": 0}, "on_each_pair's_order": {"agree": 7, "disagree": 0, "too_close_to_tell": 3}, "mean_difference": -0.322, "mean_absolute_difference_as_percent_of_the_mean_size": 14.7, "mean_absolute_difference_in_changes_between_members_as_percent_of_their_mean_size": 81.4}, "RPBE against r²SCAN+rVV10": {"on_each_member's_sign": {"agree": 5, "disagree": 0}, "on_each_pair's_order": {"agree": 7, "disagree": 0, "too_close_to_tell": 3}, "mean_difference": -0.282, "mean_absolute_difference_as_percent_of_the_mean_size": 12.9, "mean_absolute_difference_in_changes_between_members_as_percent_of_their_mean_size": 89.8}}}, {"quantity": "the reaction energy, in eV", "methods_and_checks": ["Plane-wave PAW DFT on slabs in the DFT code, with no zero-point terms. A learned potential proposed the structures, r²SCAN+rVV10 converged them, and any other method is a single point on those. This sort of step missed our check against measurements. Against 6 measured barriers to the desorption of H₂ from Si, Ge and diamond, and of HCl and HBr from Ge, with zero-point terms added and the lowest of our mechanisms for each, r²SCAN+rVV10 was off by 0.33 eV on average (15% of their mean size), and too high in 4. On the same structures the error was 0.34 eV (15%) in HSE06-D3(BJ), 0.43 eV (19%) in rev-vdW-DF2, 0.49 eV (21%) in RPBE. Of 8 differences over 0.3 eV between those cases, r²SCAN+rVV10 had the right sign in 8, and was off by 0.63 eV (39%) on average. Most of the references rest on desorption peaks with an assumed prefactor, and are uncertain by about 15%. The largest misses, on diamond, are each for one mechanism. RPBE has no dispersion term, so can put a state that dispersion binds, as it does a large adsorbed molecule, far too high. The methods' agreement is therefore also counted without it."], "members": [{"member": "strained by −3.0% in its plane", "note": "Its own record lists a doubt.", "r²SCAN+rVV10": 1.8, "HSE06-D3(BJ)": 1.72, "rev-vdW-DF2": 1.35, "RPBE": 1.19}, {"member": "strained by −1.5% in its plane", "note": "Its own record lists a doubt.", "r²SCAN+rVV10": 1.89, "HSE06-D3(BJ)": 1.79, "rev-vdW-DF2": 1.43, "RPBE": 1.29}, {"member": "none", "note": "Its own record lists a doubt. In one of its states a bare dimer is flat, and the methods disagree on what that costs.", "r²SCAN+rVV10": 1.97, "HSE06-D3(BJ)": 1.86, "rev-vdW-DF2": 1.51, "RPBE": 1.38}, {"member": "strained by +1.5% in its plane", "note": "Its own record lists a doubt. In one of its states a bare dimer is flat, and the methods disagree on what that costs.", "r²SCAN+rVV10": 2.05, "HSE06-D3(BJ)": 1.93, "rev-vdW-DF2": 1.58, "RPBE": 1.46}, {"member": "strained by +3.0% in its plane", "note": "Its own record lists a doubt. In one of its states a bare dimer is flat, and the methods disagree on what that costs.", "r²SCAN+rVV10": 2.07, "HSE06-D3(BJ)": 1.99, "rev-vdW-DF2": 1.69, "RPBE": 1.59}], "agreement": {"margin": 0.03, "all methods but RPBE": {"on_each_member's_sign": {"agree": 5, "disagree": 0}, "on_each_pair's_order": {"agree": 9, "disagree": 0, "too_close_to_tell": 1}}, "all methods": {"on_each_member's_sign": {"agree": 5, "disagree": 0}, "on_each_pair's_order": {"agree": 9, "disagree": 0, "too_close_to_tell": 1}}, "HSE06-D3(BJ) against r²SCAN+rVV10": {"on_each_member's_sign": {"agree": 5, "disagree": 0}, "on_each_pair's_order": {"agree": 9, "disagree": 0, "too_close_to_tell": 1}, "mean_difference": -0.098, "mean_absolute_difference_as_percent_of_the_mean_size": 5.0, "mean_absolute_difference_in_changes_between_members_as_percent_of_their_mean_size": 15.7}, "rev-vdW-DF2 against r²SCAN+rVV10": {"on_each_member's_sign": {"agree": 5, "disagree": 0}, "on_each_pair's_order": {"agree": 9, "disagree": 0, "too_close_to_tell": 1}, "mean_difference": -0.444, "mean_absolute_difference_as_percent_of_the_mean_size": 22.7, "mean_absolute_difference_in_changes_between_members_as_percent_of_their_mean_size": 27.1}, "RPBE against r²SCAN+rVV10": {"on_each_member's_sign": {"agree": 5, "disagree": 0}, "on_each_pair's_order": {"agree": 9, "disagree": 0, "too_close_to_tell": 1}, "mean_difference": -0.574, "mean_absolute_difference_as_percent_of_the_mean_size": 29.3, "mean_absolute_difference_in_changes_between_members_as_percent_of_their_mean_size": 38.6}}}]}